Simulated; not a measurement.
{"material": "amorphous La₀.₈Al₀.₂O₀.₉₁N₀.₃₉ on monolayer WS₂", "family": "amorphous insulators on monolayer channels", "design": {"channel": "WS2", "host": "La", "guest": "Al", "share": 0.2, "nitrogen": 0.3}, "what": "one periodic stack of amorphous La₀.₈Al₀.₂O₀.₉₁N₀.₃₉ and monolayer WS₂, with two interfaces", "formula": "Al9La36W12H8N19O43S24", "method": "A stack is periodic, with one perfect trigonal prismatic sheet of 12 formula units between the two faces of a film of the insulator. The film was melted and quenched alone by the learned potential PET-MAD, with every mass set to 25 u, and four hydrogens on each face, which extra anions balance (two H₂O in an oxide). Restraints kept it within 21 Å, the anions apart, and each hydrogen on an anion near its face. That potential, with D3's dispersion, laid the sheet on the film and set the stack's height. Then r²SCAN+rVV10 relaxed its atoms for up to about eight steps at Γ, and r²SCAN at one other k-point lined up the sheet and the film's middle by the potentials at their atoms. The insulator's edges are medians over 6 cells of the glass alone, which PET-MAD quenched and r²SCAN relaxed. They are from PBE0 with 1/ε∞ of exact exchange, in one snapshot of PET-MAD's zero-point and 300 K vibrations. The sheet is cut from the 2H crystal, as r²SCAN+rVV10 relaxes that. Its edges are the free sheet's in HSE06, each moved as spin–orbit coupling moves r²SCAN's. The code is our DFT code, but for the crystal, the spin–orbit shifts and the glass's ε∞, which are VASP's.", "check_against_measurements": {"summary": "This method failed its check, against 20 barriers for holes by photoemission on MoS₂ and WS₂ of one or more layers. A change of insulator was 1.31 eV off (root mean square), where 0.5 was allowed and predicting no change gives 1.28. The values were 1.0 eV off, and the worst, one each of TiO₂ and ZnO, 2.5 eV. Three changes of channel on silica were 0.95 eV off, against 0.57. Six conduction edges by internal photoemission were from 0.4 eV too low to 1.4 eV too high. These figures are from before hydrogen was tethered to the anions in the melt. The channel's gap, which the barrier for electrons subtracts, is unchecked, as are the density, the permittivity and the bonds.", "properties": {}}, "caveats": ["The barriers rest on the dipoles of the film's faces, which the potential and the assumed amount of hydrogen set, and the standard errors leave that out. The potential feels no long-range field, and nothing keeps a film unpolarised. So a stack's barriers are for the film's middle, between faces whose own can differ by 2 eV. An insulator that is grown on a sheet may meet it quite differently, and its screening of the sheet's gap isn't included.", "A stack has a gap if r²SCAN gives it over 0.3 eV at its one k-point. The others are averaged in, and the mean is unsound if they are the majority.", "By our own rule, a cell is partly crystallised if its cations' strongest Bragg peak is over half a perfect crystal's. Glassy ones have 0.15 to 0.4 of it, and some lie between.", "The hybrid's gaps of these glasses can miss those of real films by about 2 eV either way. Silica's is 9.9 eV against a measured 8.9 (Afanas'ev and Stesmans, 2000).", "The quick quench leaves defects in some films, such as molecules of water, or silicon with under four anions."], "this_stack": {"electron_barrier_ev": null, "hole_barrier_ev": null, "r2scan_gap_at_one_k_point_ev": 0.072}, "mean_of_all_stacks": {"electron_barrier_ev": null, "hole_barrier_ev": null, "percent_with_a_gap": 6.25}, "partly_crystallised": false, "strongest_bragg_peak_of_the_cations": 0.245, "closest_pair_across_without_hydrogen": {"atoms": "S–O", "angstrom": 3.05}, "hydrogens_on_no_anion": 0, "oxygens_with_two_or_more_hydrogens": 0, "quench_ps": 15.6, "structure_from_learned_potential": {"lattice_angstrom": [[10.97, 0.0, 0.0], [-5.485, 9.5, 0.0], [0.0, 0.0, 25.038]], "sites_fractional": [["W", 0.1604, 0.6427, 0.0478], ["S", 0.8297, 0.3113, 0.9851], ["S", 0.828, 0.3109, 0.1104], ["W", 0.3291, 0.9773, 0.0476], ["S", 0.9955, 0.6449, 0.9853], ["S", 0.9962, 0.6444, 0.1114], ["W", 0.1623, 0.1441, 0.0487], ["S", 0.832, 0.8126, 0.9858], ["S", 0.8276, 0.8105, 0.1108], ["W", 0.3279, 0.4761, 0.0475], ["S", 0.9951, 0.1446, 0.9867], ["S", 0.9948, 0.1435, 0.1111], ["W", 0.4963, 0.8112, 0.0463], ["S", 0.1606, 0.476, 0.9859], ["S", 0.1635, 0.4779, 0.1108], ["W", 0.4963, 0.3116, 0.0481], ["S", 0.1625, 0.9775, 0.9862], ["S", 0.1634, 0.9777, 0.1106], ["W", 0.664, 0.6446, 0.0472], ["S", 0.3287, 0.3095, 0.9855], ["S", 0.3295, 0.3112, 0.1106], ["W", 0.8283, 0.977, 0.0482], ["S", 0.4956, 0.6428, 0.9852], ["S", 0.4957, 0.6441, 0.108], ["W", 0.6628, 0.1446, 0.0476], ["S", 0.3267, 0.8088, 0.985], ["S", 0.3303, 0.8092, 0.1076], ["W", 0.8298, 0.4783, 0.0479], ["S", 0.4954, 0.1452, 0.9856], ["S", 0.4956, 0.1438, 0.1103], ["W", 0.9957, 0.8103, 0.0487], ["S", 0.6627, 0.4772, 0.9852], ["S", 0.6629, 0.4793, 0.11], ["W", 0.995, 0.3107, 0.0488], ["S", 0.6634, 0.9785, 0.9847], ["S", 0.6607, 0.9772, 0.1098], ["La", 0.8055, 0.0642, 0.54], ["La", 0.4357, 0.9334, 0.517], ["O", 0.2215, 0.7426, 0.7513], ["O", 0.6113, 0.7221, 0.689], ["La", 0.1131, 0.491, 0.7356], ["Al", 0.0638, 0.1919, 0.7488], ["La", 0.5172, 0.5834, 0.8086], ["La", 0.0911, 0.774, 0.2837], ["N", 0.1143, 0.5707, 0.3017], ["O", 0.4154, 0.4487, 0.5193], ["La", 0.1024, 0.336, 0.8632], ["La", 0.1161, 0.2311, 0.6238], ["O", 0.1481, 0.8846, 0.8346], ["O", 0.6151, 0.4697, 0.7499], ["O", 0.1976, 0.1379, 0.5455], ["O", 0.9239, 0.0035, 0.605], ["La", 0.4212, 0.2765, 0.7139], ["La", 0.4422, 0.8255, 0.2904], ["O", 0.3289, 0.547, 0.874], ["La", 0.9963, 0.4928, 0.5111], ["N", 0.2556, 0.217, 0.4021], ["O", 0.4818, 0.7357, 0.5445], ["N", 0.7264, 0.2012, 0.8056], ["O", 0.2014, 0.8096, 0.5377], ["La", 0.1097, 0.1437, 0.3173], ["La", 0.4621, 0.1566, 0.2476], ["La", 0.0304, 0.8892, 0.5526], ["La", 0.7731, 0.8247, 0.2817], ["N", 0.6236, 0.0989, 0.5743], ["O", 0.8904, 0.079, 0.2773], ["O", 0.0036, 0.9125, 0.2402], ["O", 0.2487, 0.3658, 0.2733], ["N", 0.6639, 0.048, 0.6939], ["N", 0.1403, 0.8157, 0.3778], ["La", 0.1714, 0.7096, 0.6215], ["O", 0.8784, 0.4679, 0.7185], ["N", 0.8805, 0.1726, 0.4506], ["O", 0.4439, 0.8939, 0.4246], ["Al", 0.199, 0.4686, 0.313], ["La", 0.462, 0.5852, 0.6201], ["O", 0.8241, 0.8702, 0.4982], ["La", 0.3231, 0.0481, 0.3957], ["La", 0.832, 0.929, 0.6926], ["Al", 0.666, 0.465, 0.2959], ["La", 0.6375, 0.9767, 0.8513], ["O", 0.5567, 0.2383, 0.651], ["O", 0.1333, 0.1124, 0.7051], ["La", 0.2455, 0.7405, 0.8448], ["La", 0.2285, 0.6632, 0.4032], ["O", 0.9755, 0.2874, 0.569], ["N", 0.5493, 0.7509, 0.23], ["O", 0.9457, 0.5231, 0.6013], ["La", 0.1456, 0.9025, 0.7312], ["N", 0.948, 0.4787, 0.4117], ["N", 0.8222, 0.2719, 0.3384], ["N", 0.9666, 0.2497, 0.7], ["Al", 0.3993, 0.5981, 0.4966], ["O", 0.8482, 0.8576, 0.3686], ["La", 0.3518, 0.1118, 0.8565], ["O", 0.4797, 0.1594, 0.4763], ["N", 0.8499, 0.5779, 0.3116], ["Al", 0.7563, 0.1111, 0.2995], ["N", 0.2804, 0.5941, 0.6644], ["O", 0.5513, 0.3909, 0.8572], ["O", 0.5302, 0.6615, 0.4444], ["O", 0.0234, 0.8037, 0.6426], ["O", 0.3631, 0.6045, 0.3401], ["O", 0.6022, 0.0726, 0.2627], ["N", 0.2144, 0.5238, 0.4804], ["La", 0.701, 0.9066, 0.4191], ["La", 0.7941, 0.6052, 0.6807], ["La", 0.7828, 0.4248, 0.8068], ["O", 0.5556, 0.3118, 0.3381], ["Al", 0.5466, 0.0703, 0.6426], ["La", 0.9286, 0.8892, 0.8344], ["O", 0.6568, 0.9361, 0.3325], ["La", 0.457, 0.2726, 0.5618], ["La", 0.9048, 0.6925, 0.4063], ["N", 0.3079, 0.8863, 0.2222], ["N", 0.8915, 0.0602, 0.7833], ["La", 0.8269, 0.3099, 0.6393], ["Al", 0.931, 0.4702, 0.3297], ["O", 0.3579, 0.337, 0.6327], ["La", 0.1595, 0.2693, 0.4729], ["O", 0.5866, 0.3969, 0.232], ["O", 0.4733, 0.7812, 0.8027], ["O", 0.6501, 0.5323, 0.5965], ["Al", 0.9443, 0.3022, 0.3959], ["La", 0.4535, 0.8173, 0.7141], ["Al", 0.798, 0.1514, 0.748], ["O", 0.5867, 0.5722, 0.3037], ["O", 0.4306, 0.9608, 0.8749], ["O", 0.6602, 0.4895, 0.4328], ["La", 0.6738, 0.295, 0.4142], ["O", 0.1316, 0.1265, 0.8781], ["O", 0.358, 0.0958, 0.7693], ["O", 0.271, 0.0578, 0.3026], ["O", 0.0411, 0.5002, 0.8303], ["N", 0.8985, 0.7902, 0.7486], ["N", 0.2042, 0.3492, 0.7835], ["O", 0.1113, 0.3484, 0.3675], ["La", 0.6871, 0.6256, 0.5112], ["La", 0.4508, 0.5033, 0.2234], ["La", 0.458, 0.4644, 0.3834], ["O", 0.3711, 0.9291, 0.6493], ["N", 0.6864, 0.7641, 0.8629], ["O", 0.915, 0.6644, 0.5008], ["H", 0.5728, 0.814, 0.1972], ["H", 0.3424, 0.8403, 0.1953], ["H", 0.2448, 0.9067, 0.198], ["H", 0.0087, 0.9627, 0.2081], ["H", 0.5686, 0.4151, 0.8946], ["H", 0.6702, 0.7302, 0.9015], ["H", 0.3776, 0.5799, 0.9077], ["H", 0.1183, 0.1034, 0.9156]]}, "structure_after_r2scan": {"lattice_angstrom": [[10.97, 0.0, 0.0], [-5.485, 9.5, 0.0], [0.0, 0.0, 25.038]], "sites_fractional": [["W", 0.1816, 0.6375, 0.0514], ["S", 0.8493, 0.3042, 0.9884], ["S", 0.8468, 0.3039, 0.1142], ["W", 0.3489, 0.9702, 0.0504], ["S", 0.0157, 0.6381, 0.9883], ["S", 0.0151, 0.638, 0.114], ["W", 0.1812, 0.1382, 0.051], ["S", 0.8506, 0.8056, 0.9883], ["S", 0.8474, 0.8032, 0.1136], ["W", 0.3469, 0.4699, 0.0508], ["S", 0.0136, 0.1386, 0.9891], ["S", 0.0144, 0.1362, 0.1144], ["W", 0.5144, 0.8043, 0.0498], ["S", 0.1784, 0.4689, 0.9893], ["S", 0.182, 0.4713, 0.1145], ["W", 0.5164, 0.3054, 0.051], ["S", 0.1818, 0.9708, 0.9884], ["S", 0.1824, 0.9717, 0.1129], ["W", 0.6836, 0.6372, 0.0501], ["S", 0.3486, 0.3042, 0.9883], ["S", 0.3488, 0.3041, 0.1138], ["W", 0.8485, 0.9705, 0.0511], ["S", 0.5149, 0.6365, 0.9881], ["S", 0.5165, 0.6383, 0.112], ["W", 0.6815, 0.1382, 0.0507], ["S", 0.3461, 0.802, 0.9877], ["S", 0.3499, 0.8038, 0.1125], ["W", 0.8489, 0.471, 0.0509], ["S", 0.515, 0.1385, 0.9881], ["S", 0.5145, 0.1374, 0.1135], ["W", 0.0147, 0.8041, 0.0511], ["S", 0.6832, 0.4707, 0.9879], ["S", 0.6834, 0.4718, 0.1133], ["W", 0.014, 0.3033, 0.0523], ["S", 0.6825, 0.9718, 0.9878], ["S", 0.6811, 0.9707, 0.1129], ["La", 0.7924, 0.0489, 0.541], ["La", 0.4593, 0.9561, 0.5039], ["O", 0.2289, 0.735, 0.7551], ["O", 0.6181, 0.7117, 0.683], ["La", 0.1047, 0.4885, 0.7303], ["Al", 0.0603, 0.1843, 0.7444], ["La", 0.5285, 0.5738, 0.8143], ["La", 0.0817, 0.7932, 0.2861], ["N", 0.1018, 0.5867, 0.3032], ["O", 0.3907, 0.4594, 0.5188], ["La", 0.0969, 0.3179, 0.8553], ["La", 0.1107, 0.2267, 0.6211], ["O", 0.1537, 0.8666, 0.8486], ["O", 0.6125, 0.4645, 0.7531], ["O", 0.1832, 0.1444, 0.5428], ["O", 0.9127, 0.9883, 0.6022], ["La", 0.411, 0.2765, 0.7166], ["La", 0.431, 0.851, 0.3031], ["O", 0.3246, 0.5262, 0.8769], ["La", 0.9415, 0.4587, 0.5096], ["N", 0.244, 0.2291, 0.4052], ["O", 0.4506, 0.7373, 0.5525], ["N", 0.7223, 0.1853, 0.805], ["O", 0.2461, 0.8899, 0.5306], ["La", 0.0864, 0.1463, 0.3233], ["La", 0.4437, 0.1771, 0.2508], ["La", 0.0324, 0.8884, 0.549], ["La", 0.7636, 0.8449, 0.2751], ["N", 0.6139, 0.0937, 0.5759], ["O", 0.88, 0.0966, 0.2658], ["O", 0.9933, 0.9215, 0.2339], ["O", 0.2276, 0.3708, 0.2781], ["N", 0.6563, 0.0364, 0.6939], ["N", 0.1249, 0.8199, 0.3813], ["La", 0.1982, 0.6982, 0.5976], ["O", 0.8665, 0.453, 0.7185], ["N", 0.8648, 0.1792, 0.449], ["O", 0.4431, 0.9226, 0.4043], ["Al", 0.1807, 0.4799, 0.3149], ["La", 0.4593, 0.5731, 0.618], ["O", 0.8101, 0.8666, 0.4881], ["La", 0.3014, 0.0522, 0.3999], ["La", 0.8337, 0.9198, 0.6907], ["Al", 0.6535, 0.4895, 0.2927], ["La", 0.6472, 0.9627, 0.8506], ["O", 0.531, 0.2149, 0.6538], ["O", 0.1259, 0.1016, 0.7008], ["La", 0.2493, 0.723, 0.8454], ["La", 0.2015, 0.6631, 0.4066], ["O", 0.9564, 0.2674, 0.5674], ["N", 0.5284, 0.7726, 0.2297], ["O", 0.9529, 0.5151, 0.6039], ["La", 0.1632, 0.8949, 0.7152], ["N", 0.9268, 0.4849, 0.4103], ["N", 0.8215, 0.2867, 0.3347], ["N", 0.9568, 0.2373, 0.6976], ["Al", 0.3715, 0.6085, 0.5015], ["O", 0.8757, 0.9055, 0.3603], ["La", 0.3565, 0.0908, 0.8563], ["O", 0.4946, 0.1811, 0.4748], ["N", 0.837, 0.5936, 0.3109], ["Al", 0.7509, 0.1307, 0.2929], ["N", 0.2773, 0.589, 0.6599], ["O", 0.5511, 0.3718, 0.8611], ["O", 0.491, 0.6775, 0.4463], ["O", 0.0404, 0.795, 0.6323], ["O", 0.3498, 0.6171, 0.3375], ["O", 0.5888, 0.0968, 0.2639], ["N", 0.1828, 0.552, 0.4947], ["La", 0.712, 0.9328, 0.4134], ["La", 0.8083, 0.6012, 0.6751], ["La", 0.7779, 0.4122, 0.8059], ["O", 0.539, 0.3323, 0.3317], ["Al", 0.5311, 0.0534, 0.6437], ["La", 0.9506, 0.8829, 0.8268], ["O", 0.662, 0.9571, 0.3275], ["La", 0.4527, 0.26, 0.5644], ["La", 0.8909, 0.7103, 0.4064], ["N", 0.3028, 0.9047, 0.2244], ["N", 0.8956, 0.0543, 0.7824], ["La", 0.8145, 0.2968, 0.6388], ["Al", 0.9181, 0.4852, 0.3283], ["O", 0.3519, 0.3303, 0.633], ["La", 0.1478, 0.2786, 0.4762], ["O", 0.5672, 0.4232, 0.2292], ["O", 0.4859, 0.7664, 0.8033], ["O", 0.6357, 0.4976, 0.587], ["Al", 0.931, 0.3142, 0.3952], ["La", 0.4504, 0.7965, 0.7132], ["Al", 0.7961, 0.1403, 0.7469], ["O", 0.5796, 0.5996, 0.3049], ["O", 0.4417, 0.9446, 0.879], ["O", 0.6427, 0.5099, 0.4283], ["La", 0.6562, 0.3103, 0.4057], ["O", 0.1437, 0.1211, 0.877], ["O", 0.3431, 0.0843, 0.7687], ["O", 0.25, 0.0645, 0.3067], ["O", 0.0369, 0.4858, 0.828], ["N", 0.915, 0.7837, 0.7406], ["N", 0.2023, 0.3439, 0.7773], ["O", 0.1093, 0.3759, 0.375], ["La", 0.6656, 0.624, 0.5078], ["La", 0.4265, 0.5293, 0.2305], ["La", 0.4348, 0.478, 0.383], ["O", 0.3605, 0.907, 0.6538], ["N", 0.7151, 0.7591, 0.864], ["O", 0.9012, 0.662, 0.5023], ["H", 0.5552, 0.8498, 0.2015], ["H", 0.3595, 0.8715, 0.2029], ["H", 0.2314, 0.9, 0.1971], ["H", 0.0063, 0.9983, 0.2113], ["H", 0.5653, 0.3898, 0.899], ["H", 0.7077, 0.7209, 0.902], ["H", 0.3642, 0.5497, 0.9123], ["H", 0.1206, 0.0887, 0.9134]]}, "definitions": "The barrier for holes is the channel's valence edge less the insulator's, and that for electrons is the insulator's conduction edge less the channel's. By our own rule, the glass's valence edge passes over one filled level for every 20 anions, which in oxides usually puts it 0.2 to 0.7 eV under the highest, and with nitrogen can put it further. Its conduction edge passes over up to as many empty levels that are spread over fewer than ten atoms.", "notes_on_the_results": {"why_null": "Most of this design's stacks have no gap, so charge can cross their interfaces and pin the line-up. The mean barriers are left null, as are those of each stack with no gap."}, "run_times": ["r²SCAN and HSE06 on the channel in our DFT code, 2 runs (3 to 12 atoms): 22 to 28 s each on 16 vCPUs (AMD EPYC, Intel Xeon).", "melt, quench and vibrations of the glass with PET-MAD, 6 runs (92 atoms): 1,746 to 2,002 s each on 4 vCPUs (AMD EPYC).", "r²SCAN relaxation of the glass in our DFT code, 6 runs (92 atoms): 247 to 709 s each on 16 vCPUs (AMD EPYC, Intel Xeon).", "levels of the glass in our DFT code, once with HSE06 and twice with dielectric-dependent PBE0, 6 runs (92 atoms): 242 to 425 s each on 16 vCPUs (AMD EPYC).", "melt and quench of the film with PET-MAD, 16 runs (115 atoms): 1,530 to 2,993 s each on 4 vCPUs (AMD EPYC).", "relaxation of the sheet on the film with PET-MAD and D3, 16 runs (151 atoms): 333 to 704 s each on 4 vCPUs (AMD EPYC).", "r²SCAN+rVV10 relaxation of the stack in our DFT code, 16 runs (151 atoms): 85 to 222 s each on 16 vCPUs (AMD EPYC)."]}